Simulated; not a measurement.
{"formula": "La8GaSb5", "space_group": "I-4", "property": "relaxed structure and formation energy", "method": {"name": "r²SCAN+rVV10", "program": "dft"}, "notes": ["A learned potential took the relaxation's first steps, and DFT finished it. No distortion of lower symmetry was looked for, except any that an order of spins or orbitals brings, so the crystal may be unstable against one.", "The values with spin–orbit coupling rest on a further run, with no atom moved. All the others leave it out.", "The hull is built from a list of measured and predicted phases of these elements, in the same method. Most of those were relaxed by a learned potential and then loosely by DFT, which in a few left the potential's cell as it was.", "The states at the Fermi level are averaged over about 0.1 eV.", "A label such as La1 counts that element's sites, in the structure's order.", "The formation energy is relative to double hcp La, α-Ga and rhombohedral Sb.", "Our list of phases has no other structure of this formula, so none was compared."], "structure": {"cell": {"a": 9.612, "c": 9.713}, "sites": [["La", "8g", 0.07, 0.3114, 0.9476], ["La", "8g", 0.0715, 0.1779, 0.3005], ["Ga", "2a", 0, 0, 0], ["Sb", "2c", 0, 0.5, 0.25], ["Sb", "8g", 0.1215, 0.2504, 0.6237]], "relaxed_in": "r²SCAN+rVV10", "before_relaxation": {"source": "a calculated one from the Alexandria database", "space_group": "I-4", "cell": {"a": 9.641, "c": 9.741}, "sites": [["La", "8g", 0.0702, 0.3135, 0.9471], ["La", "8g", 0.0717, 0.1778, 0.3012], ["Ga", "2a", 0, 0, 0], ["Sb", "2c", 0, 0.5, 0.25], ["Sb", "8g", 0.122, 0.2503, 0.6237]]}}, "values": {"formation_energy_eV_per_atom": -1.21, "energy_above_hull_meV_per_atom": 8, "cohesive_energy_eV_per_atom": 4.84, "band_gap_eV": 0.0, "states_at_fermi_level_per_eV_per_atom": 1.06, "unenhanced_sommerfeld_coefficient_mJ_per_K2_per_mol_of_atoms": 2.49, "density_g_per_cm3": 6.62, "volume_Å3_per_atom": 32.05, "magnetic_order": "none", "formation_energy_with_spin_orbit_eV_per_atom": -1.213, "band_gap_with_spin_orbit_eV": 0.0, "states_at_fermi_level_with_spin_orbit_per_eV_per_atom": 1.06, "dimensions_of_bonding": 3, "is_polar": false, "nearest_neighbours_Å": {"La–Ga": 3.11, "La–Sb": 3.21}, "neighbours": {"La1": "1 Ga at 3.11 Å, 5 Sb at 3.21 to 3.52 Å and 3 La (1 at 3.66, 1 at 3.73 and 1 at 3.87 Å)", "La2": "5 Sb at 3.21 to 3.48 Å, 1 Ga at 3.45 Å and 3 La (1 at 3.66, 1 at 3.69 and 1 at 3.73 Å)", "Ga": "8 La (4 at 3.11 and 4 at 3.45 Å)", "Sb1": "8 La (4 at 3.21 and 4 at 3.52 Å)", "Sb2": "8 La at 3.21 to 3.51 Å"}, "lowest_mixture_of_other_formulas": [{"formula": "La4Sb3", "space_group": "I-43d", "share_of_atoms": 0.75, "formation_energy_eV_per_atom": -1.338, "structure_is_from": "the Materials Project"}, {"formula": "LaGa", "space_group": "Cmcm", "share_of_atoms": 0.143, "formation_energy_eV_per_atom": -0.687, "structure_is_from": "the Materials Project"}, {"formula": "La2Sb", "space_group": "I4/mmm", "share_of_atoms": 0.107, "formation_energy_eV_per_atom": -1.091, "structure_is_from": "the Materials Project"}], "energy_above_that_mixture_meV_per_atom": 8}, "notes_on_the_results": {"notes": ["The relaxed crystal is itself among the listed phases, one from Alexandria.", "Weak moments appear on a coarse mesh of k-points, but not on the finest."], "on_the_method": {"known_error": "On compounds with a large volume per atom in our tests, it missed measured formation enthalpies by 0.06 eV per atom and volumes by 1.7% on average. Its competing phases and elements may have used any of our builds. Put on one zero, their energies agreed within 0.13 meV per atom in nine of ten, but about one magnetic run in fifty ended in another state."}}, "run_times": {"relaxation_and_ground_state": ["The learned potential PET-MAD, first guess at the structure, which DFT may not use (14 atoms): 16 s on 4 vCPUs (Intel Xeon).", "r²SCAN+rVV10 single point, 2 runs (14 atoms): 26 s (96 k-points, light settings) and 48 s (3×3×3 k-mesh, spin-polarised) on 4 vCPUs (AMD EPYC).", "r²SCAN+rVV10 single point, 17 runs (14 atoms): from 17 s (192 k-points) to 1.8 min (192 k-points, spin-polarised) on 16 vCPUs (AMD EPYC), summing to 12 min.", "r²SCAN+rVV10 relaxation (14 atoms, 96 k-points, spin-polarised, 4 steps): 81 s on 16 vCPUs (AMD EPYC).", "r²SCAN+rVV10 single point with band energies (14 atoms, 96 k-points, bands at 89 k-points): 42 s on 16 vCPUs (AMD EPYC).", "r²SCAN+rVV10 single point with density of states (14 atoms, 45 k-points, 360-point k-mesh for the density of states): 19 s on 16 vCPUs (AMD EPYC).", "r²SCAN+rVV10+SOC single point with density of states (14 atoms, 45 k-points, 360-point k-mesh for the density of states): 87 s on 16 vCPUs (AMD EPYC).", "Together these used 4.4 vCPU-hours."]}}